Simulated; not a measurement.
{"formula": "CsDyMnS3", "space_group": "Cmcm", "property": "effective masses", "method": {"name": "r²SCAN+rVV10 without spin–orbit coupling or phonons, as the bare bands' conductivity masses, averaged over each edge's carriers at 300 K", "program": "Our DFT code and BoltzTraP2 26.3.1", "known_error": "We have no test on magnets or on bands as narrow as its holes', whose masses depend strongly on the functional, and whose real carriers often hop as small polarons."}, "notes": ["A carrier's mass is the harmonic mean over directions.", "The distance to the next band is the least at one k-point, among the states within 0.1 eV of the edge.", "The masses are averaged over magnetic domains.", "Real 4f levels, which are left out, can lie within the gap, and then take the place of a band edge.", "The moments are held in their order, which a real crystal may have lost at 300 K. Another order, even of nearly the same energy, can halve or double a heavy mass.", "The remaining notes are on the crystal's structure and ground state.", "Dy is calculated as trivalent, with its 4f electrons held in the core, so their moment and levels are left out. Its PAW file is pslibrary's, regenerated with an added f projector that was set by agreement with VASP.", "Without a U, the gap in r²SCAN+rVV10 of a compound with moments on an open d shell can be several times too narrow.", "r²SCAN+rVV10 can choose the wrong magnetic order, or give one to a crystal that really has none."], "values": {"electron_mass_mₑ": 2.5, "electron_masses_by_direction_mₑ": {"along c": 1.5, "along a": 1.9, "along b": 18}, "electron_density_of_states_mass_mₑ": 3.3, "effective_density_of_conduction_states_at_300_K_per_cm3": 1.5e+20, "distance_to_the_next_conduction_band_of_its_spin_eV": 0.05, "hole_mass_mₑ": 4.9, "hole_masses_by_direction_mₑ": {"along a": 4.2, "along b": 5.3, "along c": 5.6}, "hole_density_of_states_mass_mₑ": 7.8, "effective_density_of_valence_states_at_300_K_per_cm3": 5.5e+20, "distance_to_the_next_valence_band_of_its_spin_eV": 0.0}, "structure": {"cell": {"a": 4.018, "b": 15.247, "c": 10.612}, "sites": [["Cs", "4c", 0, 0.2629, 0.25], ["Dy", "4a", 0, 0, 0], ["Mn", "4c", 0, 0.541, 0.25], ["S", "4c", 0, 0.9518, 0.25], ["S", "8f", 0, 0.3837, 0.5569]], "relaxed_in": "r²SCAN+rVV10", "starting_structure": "a calculated one from the Open Quantum Materials Database"}, "ground_state": {"method": "r²SCAN+rVV10", "program": "our DFT code", "energy_above_hull_meV_per_atom": 0, "magnetic_order_without_4f_moments": "antiferromagnetic"}, "notes_on_the_results": {"notes": ["The magnetic cell is twice as large as the crystal's primitive cell. That folds the bands, so the next band can be the same one, brought from another wavevector."]}, "run_times": {"this_property": ["Our DFT code, r²SCAN+rVV10 single point with band energies, 7 runs (24 atoms, 60 k-points, spin-polarised): from 14 s (bands at 2 k-points) to 1.7 min (bands at 159 k-points) on 16 vCPUs, summing to 6.8 min.", "BoltzTraP2, band interpolation and Boltzmann transport (24 atoms, 20 bands, 632 irreducible k-points): 27 s on 4 vCPUs (AMD EPYC).", "Together these used 1.9 vCPU-hours."]}}